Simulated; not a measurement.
{"formula": "InGeO3", "space_group": "P-31m", "property": "point defect", "of": {"defect": "In vacancy"}, "method": {"name": "HSE06 supercell at one k-point, with the atoms held where r²SCAN left them after a search in PBEsol, and corrected for its size", "program": "VASP 6.6.1, with our DFT code for the band gap and the permittivities, and pydefect 0.10.1 for the correction", "known_error": "This sort of defect wasn't checked systematically, but donors' levels deeper than 0.1 eV were 0.3 eV from measured ones on average, and anion vacancies' 0.5 eV; it binds localised holes less deeply than our study in r²SCAN, by up to 2 eV in the widest gaps."}, "notes": ["Charges from +3 to −3 were calculated, in a supercell of 80 atoms whose images lie 10.6 Å apart. There, at one mean-value k-point, away from Γ, VASP relaxed 20 defect structures with PBEsol, and then, with r²SCAN, the best at each charge that the defect held. A relaxation stops, often at its first step in the second functional, once it is predicted to gain under 4 meV more in the first or 8 meV in the second, and that gain is counted. One that runs out of steps may have up to 50 meV left. The size correction (after Kumagai and Oba) uses a static permittivity of 7.9 to 10.6 by axis.", "The remaining notes are on the crystal's structure and ground state.", "The gap of an oxide of Zn, Cd, In or tetravalent Sn in r²SCAN is often half the real one."], "caution": "Some of these results are doubtful; see the notes after them.", "structure": {"cell": {"a": 5.316, "c": 5.959}, "sites": [["In", "2c", "1/3", "2/3", 0], ["Ge", "2e", 0, 0, 0.2967], ["O", "6k", 0.317, 0, 0.1973]], "relaxed_in": "r²SCAN", "starting_structure": "a calculated one from the Alexandria database"}, "values": {"host_band_gap_eV": 2.74, "stable_charges": [0, -1, -3], "further_charges_may_be_stable": true, "transition_levels": [{"charges": "0/-1", "above_valence_band_eV": null, "below_conduction_band_eV": null}, {"charges": "-1/-3", "above_valence_band_eV": 1.59, "below_conduction_band_eV": 1.15}]}, "ground_state": {"method": "r²SCAN", "program": "our DFT code", "energy_above_hull_meV_per_atom": 82, "magnetic_order": "none"}, "notes_on_the_results": {"notes": ["VASP then ran HSE06 on four of the defect's structures and on the perfect cell, with the atoms held. Those are the states that were stable in r²SCAN or might become so, and the hybrid hasn't tested any other charge. The valence-band top is the perfect cell's highest level, moved by r²SCAN's step from its k-point to the true top, and the gap of 2.7 eV is HSE06's by our DFT code.", "As the Fermi level rises through the gap, the defect's charge goes from 0 to −1, then −3. (0/−1) isn't settled: at a charge of 0, the study in r²SCAN, with self-interaction taken out, traps its hole, and the hybrid binds it less than that study does, and by under 0.6 eV if at all, on a structure from that study. (−1/−3) lies 1.59 eV above the valence-band top and 1.15 eV below the conduction-band bottom. It takes more than one electron at once (negative U), and there the charge −2 lies 0.41 eV higher. It isn't known whether the defect can turn positive.", "Counting from the valence-band top, the study from r²SCAN's energies, in the same gap, has (0/−1) at 1.14 eV; (−1/−3) at 1.47 eV. That study's energy at a charge of 0 isn't plain r²SCAN's, whose self-interaction tends to spread a carrier. The trapped hole's energy is taken from its orbital, as calculated in the same structure without that carrier.", "At a charge of −1, its 6 nearest O (at first 2.16 Å away) move by up to 0.2 Å outwards and 0.2 Å inwards, and two O have formed a bond of 1.45 Å. At a charge of −3, its 6 nearest O (at first 2.16 Å away) move about 0.15 Å outwards.", "With self-interaction taken out, the study in r²SCAN traps a hole 1.14 eV from the valence-band top, at a charge of 0. Methods can differ by half an eV or more on such a carrier, even on one structure.", "These further numbers aren't settled. A state at a charge of 0 isn't counted, since a carrier is bound less than in r²SCAN with its self-interaction taken out. If it is counted, then by HSE06's own states, at 0, −1, −2 and −3, (0/−1) lies 0.60 eV above the valence-band top.", "No starting structure put a second hole into the first one's distortion, so a state with two may lie lower than any here, which would deepen its level or add one.", "The study in r²SCAN has these doubts, which the hybrid hasn't tested. Two or more of the vacancy's holes can bond the anions around it in many ways, and the search began from few of those. In our tests on cations' vacancies a wider one lowered some states by over 1 eV, and changed the stable charges of 25 of 38, mostly by adding a positive one low in the gap. So at the charges that hold that many holes the energy may be too high, and a stable charge or a level may be missing or wrong.", "HSE06 often makes so wide a gap too narrow, by a few tenths of an eV or, in the widest, by over 2 eV, so levels may lie further from one edge or both than is given, and one just inside the true gap may be missed."]}, "run_times": {"this_property": ["Our DFT code, r²SCAN single point (10 atoms, 81 k-points): 6 s on 4 vCPUs (AMD EPYC).", "Our DFT code, HSE06 single point with band energies (10 atoms, 81 k-points, bands at 2 k-points): 32 s on 16 vCPUs (AMD EPYC).", "Our DFT code, r²SCAN single point with band energies (10 atoms, 180 k-points, bands at 4 k-points): 7 s on 4 vCPUs (AMD EPYC).", "Our DFT code, r²SCAN DFPT Γ-point phonons, permittivity and Born charges with their ground state (10 atoms, 5×5×5 k-mesh, further k-points of its own for the field's response): 1.7 min on 4 vCPUs (Intel Xeon 6975P-C).", "pydefect, finite-size charge corrections, 39 runs: 2 to 4 s each on 4 vCPUs (AMD EPYC), summing to 1.9 min.", "Its runs, timed or not, include those on the perfect crystal, and the semilocal search for the defect's structures."]}}